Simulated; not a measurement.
{"formula": "Ra2CuO2Cl", "space_group": "R-3m", "property": "effective masses", "method": {"name": "r²SCAN+rVV10 without spin–orbit coupling or phonons, as the bare bands' conductivity masses, averaged over each edge's carriers at 300 K", "program": "The DFT code and BoltzTraP2 26.3.1"}, "notes": ["A carrier's mass is the harmonic mean over directions.", "The distance to the next band is the least at one k-point, among the states within 0.1 eV of the edge.", "Spin–orbit coupling on its heavy atoms can change the masses markedly.", "Values are capped at 50 mₑ. A heavier mass is only rough, and the interpolation's noise can make it far too light.", "Coordinates of k are in the reciprocal axes of the conventional cell.", "The remaining notes are on the crystal's structure and ground state.", "Nearly all the compounds of Ra from which the hull is built are copies of like elements' compounds, so a missing competing phase is likelier than usual.", "r²SCAN+rVV10 puts Cu's and Ag's filled d levels too high, so such a compound's gap is typically 0.8 to 1.5 eV too narrow, and can close."], "caution": "Some of these results are doubtful; see the notes after them.", "values": {"electron_mass_mₑ": 0.59, "electron_masses_by_direction_mₑ": {"in the ab plane": 0.63, "along c": 0.53}, "electron_density_of_states_mass_mₑ": 0.58, "effective_density_of_conduction_states_at_300_K_per_cm3": 1.1e+19, "conduction_bottom_at": "Γ", "distance_to_the_next_conduction_band_eV": 1.41, "hole_mass_mₑ": 10, "hole_masses_by_direction_mₑ": {"in the ab plane": 7.1, "along c": "over 50"}, "hole_density_of_states_mass_mₑ": 18, "effective_density_of_valence_states_at_300_K_per_cm3": 2e+21, "valence_top_at": "zone-boundary point k = (0.5, 0, 0.5)", "distance_to_the_next_valence_band_eV": 0.0}, "structure": {"cell": {"a": 4.407, "c": 28.557}, "sites": [["Ra", "6c", 0, 0, 0.2458], ["Cu", "3a", 0, 0, 0], ["O", "6c", 0, 0, 0.0625], ["Cl", "3b", 0, 0, 0.5]], "relaxed_in": "r²SCAN+rVV10", "starting_structure": "a calculated one, made by putting other elements into a structure from the Materials Project or the Crystallography Open Database, with its cell estimated from like compounds, by learned potentials and a fit to DFT's volumes"}, "ground_state": {"method": "r²SCAN+rVV10", "program": "dft", "energy_above_hull_meV_per_atom": 0, "magnetic_order": "none"}, "notes_on_the_results": {"notes": ["Holes, whose edge lies at the zone-boundary point k = (0.5, 0, 0.5): 7.11 mₑ in the ab plane and 81 along c, with a harmonic mean of 10.2. Their density-of-states mass, with all bands and valleys, is 18.3 mₑ. At the edge's own wavevector, the next band lies 0.20 eV lower. Among the states within 0.1 eV of the edge, that vertical distance falls to zero."], "on_the_method": {"known_error": "We have no test on bands as narrow as its holes', whose masses depend strongly on the functional, and whose real carriers often hop as small polarons, while in our tests the electrons' masses of 12 semiconductors were 8% off HSE06's."}}, "run_times": {"this_property": ["r²SCAN+rVV10 single point with band energies, 2 runs (6 atoms, 50 k-points): 14 s (bands at 51 k-points) and 29 s (bands at 48 k-points) on 4 vCPUs (Intel Xeon).", "r²SCAN+rVV10 single point with band energies, 3 runs (6 atoms, 50 k-points): from 8 s (bands at 320 k-points) to 21 s (bands at 196 k-points) on 16 vCPUs, summing to 44 s.", "BoltzTraP2, band interpolation and Boltzmann transport (6 atoms, 3 bands, 263 irreducible k-points): 10 s on 4 vCPUs (Intel Xeon).", "Together these used 15 vCPU-minutes."]}}